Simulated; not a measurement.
{"formula": "Y2Ti2O7", "space_group": "Fd-3m", "property": "the elastic constants, and the bulk, shear and Young's moduli", "method": {"name": "small strains, starting from the crystal as relaxed in rev-vdW-DF2", "program": "VASP 6.6.1", "run_in": "rev-vdW-DF2", "as_run": ["VASP strained the relaxed crystal, in rev-vdW-DF2."], "in_general": "The cell is strained slightly along each independent direction, its atoms are relaxed, and the elastic constants are read from the stresses, in the ground state's own method and magnetic order. The moduli are Hill's means for a dense polycrystal at 0 K. They say how a perfect crystal gives at first, and nothing of when it yields or breaks. Our DFT code, VASP or ABINIT gives the forces and stresses, and our own scripts fit the constants to them. Outside our DFT code they also relax the atoms, and they correct VASP's stress for its cutoff."}, "notes": ["VASP strained the relaxed crystal, in rev-vdW-DF2."], "values": {"bulk_modulus_in_GPa": 194, "shear_modulus_in_GPa": 105, "Young's_modulus_in_GPa": 266}, "structure": {"origin_choice": 2, "cell": {"a": 10.107}, "sites": [["Y", "16c", 0, 0, 0], ["Ti", "16d", 0.5, 0.5, 0.5], ["O", "8a", 0.125, 0.125, 0.125], ["O", "48f", 0.42, 0.125, 0.125]], "relaxed_in": "rev-vdW-DF2", "starting_structure": "a measured one from the Crystallography Open Database"}, "notes_on_the_results": {"notes": ["Elastic constants in GPa (atoms relaxed under strains of about 1%): C₁₁ = 344, C₁₂ = 119, C₄₄ = 99.8.", "A polycrystal, by Hill's mean: bulk modulus 194 GPa, shear modulus 105 GPa, Young's modulus 266 GPa, Poisson's ratio 0.27."]}, "run_times": {"this_calculation": ["The learned potential PET-OMat, finite-difference Hessian to precondition DFT's relaxation, 2 runs (22 atoms): 11 s each on 4 vCPUs (AMD EPYC).", "VASP, rev-vdW-DF2 relaxation in a fixed cell for the elastic constants, 2 runs (22 atoms, 4×4×4 k-mesh): 5.4 min (2 steps) and 6.2 min (3 steps) on 32 vCPUs (AMD EPYC).", "Together these used 6.2 vCPU-hours."]}}